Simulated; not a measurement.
{"formula": "Al2SiTe", "space_group": "I-42d", "property": "point defect", "of": {"defect": "interstitial H"}, "method": {"name": "r²SCAN+rVV10 supercell at one k-point, searched from several starting structures in PBEsol, corrected for its size, and set against HSE06's band edges", "program": "VASP 6.6.1, with our DFT code for the band edges and the permittivity, and pydefect 0.10.1 for the correction", "known_error": "Hydrogen's levels were 0.07 eV from measured ones on average in eight semiconductors; formation energies were 0.5 eV off for Schottky and Frenkel pairs, nearly all in halides, and a like calculation of neutral oxygen vacancies was 0.8 eV off."}, "notes": ["Charges from +1 to −1 were calculated, in a supercell of 48 atoms whose images lie 11.1 Å apart. There, at one mean-value k-point, away from Γ, VASP relaxed eleven defect structures with PBEsol, and then, with r²SCAN+rVV10, the best at each charge that the defect held. A relaxation stops, often at its first step in the second functional, once it is predicted to gain under 4 meV more in the first or 8 meV in the second, and that gain is counted. One that runs out of steps may have up to 50 meV left. The size correction (after Kumagai and Oba) uses a static permittivity of 11.5 to 12.1 by axis.", "H₂ is taken as no richer than at 1000 K and 1 bar, and all else is at 0 K.", "Only its likeliest places were calculated, so a lower one may have been missed. Only the nearest neighbours are listed, so longer bonds may be left out.", "The remaining notes are on the crystal's structure and ground state.", "The gap in r²SCAN+rVV10 is typically 20 to 30% too narrow, by our tests.", "With spin–orbit coupling a gap in r²SCAN+rVV10 is usually too narrow, so it needn't be nearer the real one than the gap without."], "values": {"host_band_gap_eV": 1.58, "stable_charges": [1, -1], "transition_levels": [{"charges": "+1/-1", "above_valence_band_eV": 0.77, "below_conduction_band_eV": 0.82}], "formation_energy_with_fermi_level_at_valence_band_top_eV": {"+1": 0.63, "-1": 2.17}, "formation_energy_with_fermi_level_in_mid_gap_eV": 1.38, "growth_for_these_energies": {"favours_the_defect": "most", "chemical_potentials_from_elements_at_0_K_eV": {"H": -0.71}, "in_equilibrium_with": ["H₂ gas at 1000 K and 1 bar"]}}, "structure": {"cell": {"a": 5.941, "c": 11.883}, "sites": [["Al", "8d", 0.2047, 0.25, 0.125], ["Si", "4a", 0, 0, 0], ["Te", "4b", 0, 0, 0.5]], "relaxed_in": "r²SCAN+rVV10", "starting_structure": "a calculated one from the Alexandria database"}, "ground_state": {"method": "r²SCAN+rVV10", "program": "our DFT code", "energy_above_hull_meV_per_atom": 41, "magnetic_order": "none"}, "notes_on_the_results": {"notes": ["Aligned by the mean electrostatic potential, HSE06's valence-band top lies 0.24 eV below r²SCAN+rVV10's, and its conduction-band bottom 0.11 eV above r²SCAN+rVV10's, whose gap is 1.22 eV with the supercell's settings. These values leave out spin–orbit coupling, which narrows the ground state's gap by 0.12 eV. Unless it is said below, a deep level stays put while those edges move, so its depth changes by that edge's shift.", "The level (+1/−1) takes more than one electron at once (negative U), and there the charge 0 lies 0.72 eV higher by a hydrogen-like estimate.", "At a charge of +1, it has 1 Si at 1.54 Å and 1 Al at 1.76 Å. At a charge of −1, it has 2 Al at 1.76 Å."]}, "run_times": {"this_property": ["Our DFT code, r²SCAN single point, 2 runs (8 atoms): 4 s (75 k-points) and 9 s (200 k-points) on 4 vCPUs.", "Our DFT code, r²SCAN single point with band energies, 3 runs (8 atoms, 75 k-points): from 5 s (bands at 6 k-points) to 8 s (bands at 22 k-points) on 4 vCPUs, summing to 20 s.", "Our DFT code, HSE06 single point with band energies (8 atoms, 75 k-points, bands at 3 k-points): 58 s on 16 vCPUs (AMD EPYC).", "Our DFT code, r²SCAN single point with band energies (8 atoms, 5×5×5 k-mesh, bands at 4 k-points): 7 s on 4 vCPUs (AMD EPYC).", "Our DFT code, r²SCAN DFPT Γ-point phonons, permittivity and Born charges with their ground state (8 atoms, 147 k-points, 8×8×8 k-mesh for the density and further k-points of its own for the field's response): 28 s on 16 vCPUs (AMD EPYC).", "pydefect, finite-size charge corrections, 11 runs: 2 to 3 s each on 4 vCPUs, summing to 24 s.", "Its runs, timed or not, include those on the perfect crystal, and any on an element, but not those behind its hull of competing phases."]}}